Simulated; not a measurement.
{"material": "amorphous SiO₂/largely crystalline HfO₂ with an oxide layer of 75% Dy and 25% Sr", "family": "dipole layers between amorphous silica and largely crystalline hafnia", "design": {"dopant": "Dy", "codopant": "Sr", "share": 25}, "added_cations_1e14_per_cm2": {"Dy": 5.44, "Sr": 1.81}, "method": "Learned potentials made this structure. NEP89 quenched the two films, and PET-MAD relaxed them, and then, with every mass set to 25 u, melted the middle of the stack at 5000 K, held it at 3200 K for 4.5 ps, cooled it to 1400 K in 9 ps and then to 100 K, and relaxed it. r²SCAN in our DFT code at 500 eV (PAW, Γ point, dipole correction) then relaxed it for up to 12 steps, towards 0.12 eV/Å. Atoms tagged 0 stayed where the potentials put them, and those tagged 2 moved as one body. The undoped stacks' and crystalline oxides' values were calculated beforehand in our DFT code, with the same PAW files. A threshold shift is the vacuum step of a blank, which is the same stack with a layer of HfO₂, less this stack's. The learned potential is poor for open 4f shells, so it melted Y in place of Dy, and only the DFT relaxation tells the two apart. There Dy is trivalent, with its 4f electrons held in the core, so their levels are left out of the gap.", "check_against_measurements": "This method missed its check: for six elements, differences between mean shifts were 0.32 V off, where 0.25 was allowed and predicting no change gives 0.44. That supports a large change's direction, and not its size. The other quantities are unchecked. Measured with Dy alone, in other stacks: about −0.25 V from a 1 nm cap, of which an unknown share reached the interface (Van Elshocht et al., Journal of Vacuum Science and Technology B 27, 209, 2009). Measured with Sr alone, in other stacks: the most negative of five caps of unknown dose (Kirsch et al., Applied Physics Letters, 2008), whose shifts were 0.25 to 0.6 V in size (Sivasubramani et al., VLSI Symposium 2007).", "limits": "There is no silicon channel, gate metal or fixed charge, and the layer was put at the interface by hand. The potentials have no explicit long-range electrostatics. PET-MAD's energies favour large dipoles more than r²SCAN's do, so it probably exaggerates differences between layers. The slab's free faces can set its gap. The melt's height is fixed by an assumed volume for each oxide, which the added thickness mostly repeats.", "note": "This is one small glass. Its step scatters from glass to glass by 0.6 to 1.2 V, depending on the layer, so only the mean of many is a prediction. A state's shares are as our DFT code divides it among the atoms, and another division would give other shares.", "caution": "Some of these results are doubtful; see the notes after them.", "zero_of_the_shifts": "The blank only adds HfO₂ to HfO₂, which should shift nothing, yet its vacuum step lies 0.26 ± 0.05 V from that of the stack with no layer, for an unknown cause. So the zero of these shifts is unsure by about that much, and those from the blank were mostly more negative than the measured ones.", "threshold_shift_of_all_cells_V": {"mean": -0.654, "standard_error": 0.077, "cells": 128, "mean_from_the_stack_with_no_layer": -0.39}, "r2SCAN": {"vacuum_step_hafnia_less_silica_eV": -0.917, "slab_gap_eV": 4.254, "highest_filled_state_shares": {"O": 0.95, "Si": 0.03, "Hf": 0.01, "Dy": 0.01, "Sr": 0.0}, "lowest_empty_state_shares": {"O": 0.42, "Si": 0.0, "Hf": 0.58, "Dy": 0.01, "Sr": 0.0}, "threshold_shift_V": 0.143, "largest_force_left_eV_per_angstrom": 0.111, "dopants": {"Dy": {"effective_coordination_number": 5.85, "oxygen_bond_angstrom": 2.293, "share_of_its_oxygens_on_Si": 0.27, "share_of_its_oxygens_on_Hf": 0.8}, "Sr": {"effective_coordination_number": 6.09, "oxygen_bond_angstrom": 2.564, "share_of_its_oxygens_on_Si": 0.71, "share_of_its_oxygens_on_Hf": 0.5}}, "Si_O_Si_bridges": 43, "oxygens_on_one_Si": 10, "O_O_bonds": 0}, "structure_from_the_learned_potentials": {"cell_angstrom": [10.5, 10.5, 29.0], "elements": "O O O O O O Si O O O O Si O Si O O O O O O Si Si O O O Si O O Si Si O O Si O O O Si Si O O O Si O Si O Si O O O O O Si Si Si O O Si Si O Si O Si O Si O O O Si O O O Si O O O Hf O O O Hf Hf Hf O O O Hf Hf O O O O O O O O O O O Hf O O Hf O Hf O Hf O O Hf Hf O O Hf O O Hf Hf Hf O O O O O Hf Hf Hf O O O O O O Hf O O O Hf Hf O O Hf Hf O O Dy Dy O O O O Sr Dy O Sr O O O O O Dy O Dy Dy", "tags": "1000110101101101010001000110101111010011010010111001100011011011001000101211222212112122121222211111122121122121211221122221211112122112111222121111111111111111111", "positions_angstrom": [[5.922, 4.318, 12.595], [0.661, 9.747, 8.298], [6.392, 0.08, 6.034], [7.056, 6.276, 7.923], [0.458, 1.959, 12.836], [6.824, 4.415, 10.056], [3.548, 4.322, 8.545], [1.635, 9.787, 13.354], [1.014, 5.761, 5.676], [1.776, 9.06, 10.725], [5.405, 9.652, 13.014], [2.032, 4.522, 5.974], [5.683, 6.985, 12.885], [6.279, 9.346, 10.013], [0.21, 8.219, 6.18], [8.62, 1.975, 9.516], [8.786, 9.761, 7.023], [3.309, 5.16, 9.946], [6.623, 9.384, 8.448], [3.448, 2.837, 9.193], [7.683, 5.137, 8.854], [4.851, 8.31, 12.301], [4.848, 4.446, 7.576], [6.923, 8.059, 6.098], [3.56, 4.6, 5.323], [10.218, 6.604, 9.682], [7.456, 2.467, 11.696], [0.083, 6.417, 8.087], [1.566, 10.203, 9.598], [8.781, 2.547, 8.048], [9.907, 8.088, 10.329], [6.958, 5.515, 14.848], [1.753, 8.55, 12.279], [3.284, 7.965, 12.573], [0.452, 0.403, 5.92], [1.356, 3.459, 10.792], [10.4, 6.648, 6.477], [6.131, 1.59, 6.601], [0.933, 5.983, 10.566], [8.7, 8.65, 12.828], [1.228, 3.154, 5.526], [2.05, 4.894, 11.01], [7.602, 1.926, 7.16], [0.953, 1.858, 6.487], [2.53, 4.85, 12.605], [5.069, 4.354, 5.969], [8.818, 5.839, 9.788], [4.951, 8.677, 10.664], [8.407, 5.024, 12.327], [2.431, 1.623, 7.096], [10.278, 2.245, 7.541], [1.36, 1.992, 11.489], [7.919, 1.229, 10.732], [3.51, 1.493, 8.288], [5.62, 2.829, 5.649], [5.017, 1.381, 7.754], [8.833, 8.903, 11.258], [7.286, 4.142, 11.649], [8.871, 6.285, 5.99], [5.796, 5.558, 13.719], [0.893, 1.0, 10.282], [7.275, 6.494, 6.332], [6.074, 6.369, 17.813], [2.946, 4.439, 14.151], [2.263, 4.556, 7.586], [8.531, 4.134, 7.916], [8.924, 0.044, 11.146], [10.399, 9.663, 6.853], [6.222, 5.468, 5.577], [3.064, 0.186, 9.097], [0.727, 7.463, 12.867], [7.186, 9.444, 6.913], [9.146, 6.437, 17.857], [4.084, 10.292, 23.665], [2.821, 9.331, 18.303], [9.418, 7.509, 19.6], [9.321, 2.645, 21.664], [7.581, 7.852, 23.62], [7.586, 10.295, 23.668], [5.832, 3.893, 23.248], [5.675, 2.879, 19.512], [7.583, 1.234, 22.143], [5.677, 9.337, 18.384], [7.584, 1.363, 20.008], [4.082, 2.599, 23.615], [1.779, 1.093, 14.124], [4.087, 6.479, 22.142], [9.334, 0.115, 21.854], [4.065, 7.69, 16.109], [4.081, 5.042, 23.673], [8.185, 8.845, 18.616], [2.327, 2.639, 21.662], [0.587, 5.039, 23.677], [9.329, 7.893, 21.662], [5.836, 0.116, 21.85], [7.524, 3.823, 18.843], [9.221, 1.419, 17.969], [0.467, 3.834, 18.86], [2.382, 2.834, 19.504], [5.833, 1.585, 18.015], [0.598, 6.499, 20.099], [5.836, 9.144, 23.24], [5.83, 2.642, 21.659], [8.992, 1.793, 15.837], [7.582, 5.044, 23.677], [9.402, 2.707, 19.477], [5.42, 0.186, 15.768], [0.577, 2.597, 23.618], [9.331, 3.894, 23.252], [5.952, 7.605, 19.393], [5.835, 5.363, 21.858], [2.542, 1.991, 17.755], [7.584, 6.482, 22.147], [4.099, 6.98, 19.844], [6.461, 0.45, 10.493], [2.337, 9.141, 23.24], [0.588, 6.476, 22.145], [7.337, 0.197, 18.283], [7.835, 1.434, 14.337], [2.343, 7.888, 21.656], [7.576, 2.601, 23.62], [4.091, 7.85, 23.613], [9.335, 5.367, 21.865], [9.114, 8.225, 16.64], [4.083, 1.23, 22.14], [2.121, 7.729, 19.361], [10.155, 6.681, 15.543], [7.577, 6.678, 20.115], [0.628, 1.514, 19.97], [0.592, 7.847, 23.612], [0.403, 1.5, 15.567], [2.335, 5.361, 21.855], [9.334, 9.146, 23.245], [0.221, 9.248, 16.314], [2.073, 4.98, 15.412], [0.585, 10.288, 23.671], [7.242, 4.861, 16.976], [4.231, 9.447, 16.83], [2.806, 0.144, 15.846], [2.332, 0.113, 21.851], [0.583, 1.229, 22.145], [2.333, 3.893, 23.248], [0.378, 8.84, 19.074], [5.836, 7.892, 21.656], [9.044, 6.68, 13.673], [1.088, 0.185, 17.684], [3.226, 2.812, 14.432], [8.909, 3.792, 16.351], [2.783, 1.508, 12.132], [7.425, 8.43, 10.635], [1.763, 7.825, 15.107], [7.112, 9.888, 14.44], [4.044, 4.039, 19.035], [5.081, 1.638, 12.394], [4.361, 5.238, 14.455], [7.861, 8.0, 15.199], [8.132, 10.372, 16.444], [2.049, 6.438, 17.814], [5.522, 3.95, 16.68], [4.034, 5.704, 17.084], [4.049, 1.669, 20.093], [0.336, 5.138, 16.978], [4.326, 2.034, 16.392]]}, "structure_after_r2SCAN": {"cell_angstrom": [10.5, 10.5, 29.0], "elements": "O O O O O O Si O O O O Si O Si O O O O O O Si Si O O O Si O O Si Si O O Si O O O Si Si O O O Si O Si O Si O O O O O Si Si Si O O Si Si O Si O Si O Si O O O Si O O O Si O O O Hf O O O Hf Hf Hf O O O Hf Hf O O O O O O O O O O O Hf O O Hf O Hf O Hf O O Hf Hf O O Hf O O Hf Hf Hf O O O O O Hf Hf Hf O O O O O O Hf O O O Hf Hf O O Hf Hf O O Dy Dy O O O O Sr Dy O Sr O O O O O Dy O Dy Dy", "tags": "1000110101101101010001000110101111010011010010111001100011011011001000101211222212112122121222211111122121122121211221122221211112122112111222121111111111111111111", "positions_angstrom": [[5.856, 4.296, 12.518], [0.661, 9.747, 8.298], [6.392, 0.08, 6.034], [7.056, 6.276, 7.923], [0.43, 2.0, 12.732], [6.787, 4.416, 10.012], [3.548, 4.322, 8.545], [1.587, 9.761, 13.212], [1.014, 5.761, 5.676], [1.77, 9.022, 10.636], [5.35, 9.597, 12.889], [2.032, 4.522, 5.974], [5.648, 6.948, 12.758], [6.243, 9.32, 9.996], [0.21, 8.219, 6.18], [8.594, 1.986, 9.51], [8.786, 9.761, 7.023], [3.317, 5.187, 9.916], [6.623, 9.384, 8.448], [3.448, 2.837, 9.193], [7.683, 5.137, 8.854], [4.795, 8.256, 12.192], [4.848, 4.446, 7.576], [6.923, 8.059, 6.098], [3.56, 4.6, 5.323], [10.202, 6.613, 9.66], [7.361, 2.449, 11.633], [0.083, 6.417, 8.087], [1.566, 10.208, 9.569], [8.781, 2.547, 8.048], [9.877, 8.109, 10.258], [6.94, 5.501, 14.713], [1.717, 8.506, 12.176], [3.237, 7.906, 12.487], [0.452, 0.403, 5.92], [1.336, 3.478, 10.684], [10.4, 6.648, 6.477], [6.131, 1.59, 6.601], [0.924, 6.0, 10.521], [8.725, 8.67, 12.764], [1.228, 3.154, 5.526], [2.034, 4.905, 10.937], [7.602, 1.926, 7.16], [0.953, 1.858, 6.487], [2.519, 4.851, 12.512], [5.069, 4.354, 5.969], [8.805, 5.85, 9.79], [4.91, 8.596, 10.557], [8.372, 4.961, 12.264], [2.431, 1.623, 7.096], [10.278, 2.245, 7.541], [1.331, 2.017, 11.392], [7.859, 1.221, 10.692], [3.51, 1.493, 8.288], [5.62, 2.829, 5.649], [5.017, 1.381, 7.754], [8.817, 8.919, 11.198], [7.231, 4.111, 11.596], [8.871, 6.285, 5.99], [5.761, 5.548, 13.613], [0.856, 1.001, 10.213], [7.275, 6.494, 6.332], [6.084, 6.4, 17.575], [2.952, 4.413, 14.025], [2.263, 4.556, 7.586], [8.531, 4.134, 7.916], [8.888, 0.05, 11.078], [10.399, 9.663, 6.853], [6.222, 5.468, 5.577], [3.064, 0.186, 9.097], [0.685, 7.422, 12.744], [7.186, 9.444, 6.913], [9.07, 6.372, 17.592], [4.076, 10.309, 23.354], [2.775, 9.374, 18.021], [9.388, 7.47, 19.311], [9.313, 2.662, 21.353], [7.573, 7.868, 23.309], [7.578, 10.311, 23.357], [5.824, 3.91, 22.937], [5.645, 2.917, 19.208], [7.575, 1.251, 21.832], [5.647, 9.391, 18.125], [7.607, 1.345, 19.727], [4.074, 2.616, 23.304], [1.775, 1.061, 13.972], [4.079, 6.496, 21.831], [9.326, 0.132, 21.543], [4.107, 7.713, 15.93], [4.073, 5.059, 23.362], [8.105, 8.811, 18.371], [2.319, 2.656, 21.351], [0.579, 5.056, 23.366], [9.321, 7.91, 21.351], [5.828, 0.133, 21.539], [7.559, 3.822, 18.637], [9.204, 1.418, 17.696], [0.455, 3.842, 18.622], [2.346, 2.854, 19.221], [5.863, 1.59, 17.755], [0.591, 6.511, 19.791], [5.828, 9.161, 22.929], [5.822, 2.659, 21.348], [8.978, 1.795, 15.583], [7.574, 5.06, 23.366], [9.372, 2.716, 19.201], [5.406, 0.227, 15.497], [0.569, 2.614, 23.307], [9.323, 3.91, 22.941], [5.964, 7.659, 19.109], [5.827, 5.38, 21.547], [2.528, 2.031, 17.47], [7.576, 6.499, 21.836], [4.083, 7.014, 19.483], [6.412, 0.421, 10.474], [2.329, 9.158, 22.929], [0.58, 6.493, 21.834], [7.345, 0.2, 18.026], [7.82, 1.386, 14.094], [2.335, 7.905, 21.344], [7.568, 2.617, 23.309], [4.083, 7.866, 23.302], [9.327, 5.383, 21.554], [9.138, 8.243, 16.42], [4.075, 1.247, 21.829], [2.096, 7.756, 19.046], [10.171, 6.687, 15.36], [7.555, 6.667, 19.828], [0.626, 1.502, 19.663], [0.584, 7.864, 23.301], [0.392, 1.502, 15.394], [2.327, 5.378, 21.544], [9.326, 9.162, 22.934], [0.221, 9.279, 16.009], [2.033, 4.9, 15.256], [0.577, 10.305, 23.36], [7.288, 4.907, 16.785], [4.232, 9.486, 16.594], [2.807, 0.182, 15.608], [2.324, 0.13, 21.54], [0.575, 1.246, 21.834], [2.325, 3.909, 22.937], [0.303, 8.82, 18.708], [5.828, 7.908, 21.344], [9.054, 6.658, 13.525], [1.048, 0.222, 17.415], [3.283, 2.801, 14.248], [8.917, 3.788, 16.119], [2.753, 1.499, 12.012], [7.393, 8.42, 10.636], [1.789, 7.773, 14.976], [7.12, 9.832, 14.234], [3.989, 4.085, 18.788], [5.058, 1.604, 12.435], [4.337, 5.248, 14.382], [7.845, 7.947, 15.042], [8.146, 10.35, 16.198], [2.016, 6.484, 17.509], [5.557, 3.95, 16.583], [4.06, 5.713, 16.94], [4.048, 1.694, 19.779], [0.324, 5.098, 16.738], [4.334, 2.06, 16.181]]}, "notes_on_the_results": {"known_limit": "Where our DFT code holds a lanthanide's 4f shell in the core, it uses pslibrary's PAW files with an added f projector. That projector was set by agreement with VASP, so a repeat in VASP isn't wholly independent. "}, "run_times": ["melt and quench of 2 cells with the learned potential PET-MAD, 64 runs (163 atoms): 3,008 to 5,317 s each on 4 vCPUs (AMD EPYC, Intel Xeon).", "r²SCAN relaxation in our DFT code, 128 runs (163 atoms): 132 to 800 s each on 16 vCPUs (AMD EPYC, Intel Xeon).", "HSE06 single point in our DFT code, 4 runs (163 atoms): 485 to 1,202 s each on 16 vCPUs (AMD EPYC, Intel Xeon)."]}